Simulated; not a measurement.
{"formula": "YScTe2", "space_group": "P-3m1", "property": "band gap", "method": {"name": "HSE06, without phonons or spin–orbit coupling", "program": "dft", "known_error": "In our tests HSE06 closed several narrow gaps, of up to 0.3 eV, and an optical one of 0.75 eV. A zero can also be false where the real crystal has a lower symmetry."}, "notes": ["The calculation keeps the crystal's symmetry, so it could miss a gap that needs orbitals or charges to order, or atoms to pair."], "values": {"band_gap_eV": 0.0, "band_gap_with_spin_orbit_eV": null}, "structure": {"cell": {"a": 4.188, "c": 7.193}, "sites": [["Y", "1a", 0, 0, 0], ["Sc", "1b", 0, 0, 0.5], ["Te", "2d", "1/3", "2/3", 0.2647]], "relaxed_in": "r²SCAN+rVV10", "starting_structure": "a calculated one from the Open Quantum Materials Database"}, "ground_state": {"method": "r²SCAN+rVV10", "program": "dft", "energy_above_hull_meV_per_atom": 13, "band_gap_eV": 0.0, "band_gap_with_spin_orbit_eV": 0.0, "magnetic_order": "none"}, "notes_on_the_results": {"notes": ["HSE06 with spin–orbit coupling wasn't run, since so plain a metal would have no gap with it either."]}, "run_times": {"this_property": ["HSE06 single point with band energies (4 atoms, 196 k-points, bands at 7 k-points): 21 s on 16 vCPUs (AMD EPYC)."]}}